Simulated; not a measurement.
{"material": "amorphous Hf₅₁Si₃₈Al₁₁ oxide", "nominal_atomic_percent": {"Al": 3.74, "Hf": 17.32, "O": 66.04, "Si": 12.9}, "how_its_cells_were_made": "The learned potential PET-MAD-S 1.6 cooled 6 melts of about 101 atoms (starting temperature 4100 to 4500 K) at 91 to 99 K/ps, with its pressure corrected to DFT's, to 45% of their starting temperature, and then to 300 K in a few ps. VASP, in r²SCAN+rVV10 without spin, then relaxed each glass's atoms and volume at 0 K. Springs kept the hot anions from pairing. So fast a quench leaves more disorder than a real glass has, and the composition may really crystallise or unmix.", "cell": "Number 4 of 6. One cell's values scatter about the glass's.", "atoms_in_the_cell": {"Al": 4, "Hf": 18, "O": 68, "Si": 13}, "structure": {"method": "A learned potential's quench, last relaxed in r²SCAN+rVV10 by our DFT code.", "cubic_cell_side_angstrom": 10.931, "positions_angstrom": {"Al": [[4.35, 10.75, 2.31], [5.15, 6.67, 4.72], [2.23, 0.64, 7.94], [1.09, 5.94, 2.13]], "Hf": [[4.45, 9.49, 5.05], [9.9, 4.07, 0.15], [9.69, 0.27, 4.97], [10.7, 6.46, 5.23], [4.79, 4.71, 10.22], [9.4, 0.36, 1.01], [7.32, 3.03, 8.27], [9.09, 7.8, 10.79], [1.42, 10.91, 3.01], [6.0, 10.38, 10.9], [3.85, 6.81, 7.88], [4.7, 7.32, 1.67], [8.58, 3.42, 3.82], [1.61, 4.23, 8.01], [7.8, 8.66, 6.03], [8.38, 10.61, 8.66], [0.87, 8.92, 9.12], [9.55, 5.66, 8.35]], "O": [[6.12, 9.59, 6.07], [6.39, 2.32, 3.83], [7.83, 0.22, 10.73], [5.65, 0.9, 1.5], [2.69, 9.0, 5.7], [6.54, 4.79, 0.15], [2.58, 6.92, 1.71], [0.34, 7.97, 6.43], [2.32, 7.91, 8.37], [6.35, 10.85, 8.71], [1.94, 2.3, 10.83], [6.92, 8.51, 10.48], [0.15, 7.22, 1.23], [8.69, 4.13, 9.51], [5.07, 8.6, 8.56], [9.79, 2.21, 0.5], [8.86, 5.96, 0.82], [8.96, 2.03, 5.15], [2.92, 0.29, 1.33], [9.82, 9.74, 9.99], [6.46, 6.38, 2.2], [1.52, 9.02, 2.62], [10.51, 7.31, 9.36], [8.06, 6.74, 9.38], [4.79, 8.05, 3.69], [4.3, 10.69, 9.94], [1.0, 4.5, 1.1], [7.94, 4.71, 7.2], [10.15, 10.45, 2.92], [5.74, 10.71, 3.61], [5.61, 3.23, 9.14], [1.07, 10.27, 7.41], [1.89, 3.69, 4.8], [4.59, 6.68, 10.83], [8.88, 6.8, 6.54], [2.93, 5.19, 6.57], [3.66, 4.03, 0.86], [0.1, 5.19, 6.92], [1.88, 2.33, 7.72], [0.56, 0.31, 1.03], [8.64, 1.55, 8.4], [8.06, 4.01, 2.0], [5.74, 6.3, 8.58], [0.17, 4.57, 9.45], [3.81, 10.88, 7.39], [9.08, 5.15, 4.75], [0.98, 5.95, 3.82], [9.75, 7.75, 3.9], [6.87, 6.8, 5.24], [9.08, 10.25, 6.68], [4.36, 3.19, 5.39], [10.51, 3.57, 3.23], [1.97, 2.58, 2.49], [0.53, 10.11, 4.9], [8.13, 1.06, 2.54], [6.51, 2.29, 6.58], [7.58, 8.65, 8.02], [1.76, 8.88, 10.87], [8.72, 8.97, 1.59], [4.52, 7.38, 6.15], [3.3, 10.77, 3.77], [4.89, 9.3, 1.37], [6.84, 4.36, 4.98], [0.55, 1.45, 4.27], [4.08, 5.4, 4.15], [8.28, 9.75, 4.27], [1.71, 0.1, 9.57], [3.12, 5.11, 9.01]], "Si": [[1.88, 0.68, 0.13], [6.62, 7.66, 9.01], [2.23, 3.38, 1.07], [3.3, 4.43, 5.17], [4.84, 10.25, 8.46], [5.94, 2.99, 5.28], [6.56, 0.98, 2.9], [7.38, 5.35, 1.35], [1.52, 8.14, 1.3], [7.85, 5.57, 5.79], [9.25, 9.04, 3.12], [1.2, 9.28, 6.09], [0.95, 2.92, 3.75]]}}, "density": {"method": "The volume that VASP's r²SCAN+rVV10 gave after the learned potential's quench.", "known_error": "It was 4% from the measured density (root mean square) in 45 oxide glasses and dense films.", "g_per_cm3": 6.07}, "thermal_conductivity": {"method": "Calculated by the harmonic theory of Allen and Feldman, in r²SCAN+rVV10 without spin, by our plane-wave PAW DFT code. That relaxed the cell's atoms again at its volume, to 0.003 eV/Å, and found its force constants by perturbation theory, at 500 eV and Γ. They were interpolated to 4×4×4 wavevectors, with the long-ranged forces of the Born charges. A mode's diffusivity sums its couplings to the others by the heat flux, and we gave that sum's delta function a Gaussian's standard deviation of 1.3 meV, which is four spacings of the lower half of the modes. The modes have Bose–Einstein statistics, and the structure is frozen at every temperature. Anharmonicity, the long free paths of sound waves, any electrons' heat and a film's interfaces are left out.", "known_error": "It usually reads low, and it failed its check on films. For about 55 bulk oxide glasses at room temperature, it gave a median 0.8 of the measured value, and 0.65 to 1.1 for eight in ten. About a quarter of those were measured as diffusivities, which we multiplied by our own heat capacities. For 19 oxide and nitride films the median was 0.8 too, but that range was 0.5 to 1.6, and it predicted the changes between one laboratory's films no better than assuming none. In–Zn and In–Ga–Zn oxides read 0.45 to 0.75, and no oxide of Hf or Zr could be checked. Other temperatures are nearly unchecked, and the cold values can be much lower still, as Si₃N₄'s was at 100 K.", "at_300_k_w_per_m_k": 0.685, "along_x_y_and_z_at_300_k_w_per_m_k": [0.717, 0.685, 0.653], "by_temperature_w_per_m_k": {"100 K": 0.345, "150 K": 0.47, "200 K": 0.562, "250 K": 0.632, "300 K": 0.685, "400 K": 0.756, "500 K": 0.798, "600 K": 0.826}}, "dielectric_response": {"method": "Perturbation theory in r²SCAN+rVV10 by our DFT code, on a shifted 2×2×2 mesh, with the ions' part from the harmonic modes at Γ. One soft mode can dominate that part in a cell.", "known_error": "These weren't themselves checked against measurements. In 356 oxide cells both constants were a median 2% above those of a method in VASP, whose static constant erred by about 25% against measured oxides. That one was 1.6 to 1.8 times too high for five of nine films with much La or Zr, and only 0.4 to 0.6 of the four highest measured constants, those of Nb₂O₅, SrTa₂O₆, LaLuO₃ and a bismuth borate.", "electronic_dielectric_constant": 3.35, "static_dielectric_constant": 10.8, "mean_born_charges_e": {"Al": 2.92, "Hf": 4.74, "O": -2.08, "Si": 3.43}}, "run_times": ["r²SCAN+rVV10 relaxation, perturbation theory with a field and Allen–Feldman sums in our DFT code (103 atoms): 765 s on 16 vCPUs (AMD EPYC)."]}